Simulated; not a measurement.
{"formula": "TlInTe2", "space_group": "I4/mcm", "property": "sound speeds, the Debye temperature, and rough estimates of the thermal conductivity", "method": {"name": "Christoffel's equation for sound, starting from the crystal as relaxed in AM05", "program": "VASP 6.6.1", "run_in": "AM05", "by_quantity": ["Debye temperature, longitudinal speed of sound, transverse speed of sound: AM05, from the elastic constants"], "in_general": "The elastic constants, from strained cells in the ground state's own method, give the speeds and the Debye temperature. Cahill's model gives the conductivity of a glass, and Slack's formula a rough one for the crystal, with no scattering calculated and the anharmonicity guessed from Poisson's ratio. In our test on 51 measured crystals, with r²SCAN's elastic constants, Slack's was typically off by a factor of 2.6, either way. The ground state's own program gives the stresses. Our own scripts fit the elastic constants to them, and apply the published formulas."}, "structure": {"cell": {"a": 8.497, "c": 7.167}, "sites": [["Tl", "4a", 0, 0, 0.25], ["In", "4b", 0, 0.5, 0.25], ["Te", "8h", 0.1819, 0.6819, 0]], "relaxed_in": "AM05", "starting_structure": "a measured one from the Crystallography Open Database"}, "values": {"longitudinal_sound_speed_of_a_polycrystal_in_km/s": 2.31, "shear_sound_speed_of_a_polycrystal_in_km/s": 1.34, "Debye_mean_of_the_sound_speeds_in_km/s": 1.48, "highest_sound_speed_in_any_direction_in_km/s": 2.76, "lowest_sound_speed_in_any_direction_in_km/s": 1.14, "acoustic_impedance_of_a_polycrystal_in_MRayl": 17.1, "Debye_temperature_from_the_elastic_constants_in_K": 138, "least_lattice_thermal_conductivity_at_300_K_by_Cahill's_model_in_W/(m_K)": 0.27, "lattice_thermal_conductivity_at_300_K_by_Slack's_formula_in_W/(m_K)": 1.5}, "notes_on_the_results": {"notes": ["Sound, from the elastic constants by VASP's AM05: in a polycrystal 2.31 km/s lengthwise and 1.34 in shear, from a bulk modulus of 21.7 GPa, a shear modulus of 13.3 GPa and a density of 7.37 g/cm³. Its acoustic impedance is 17.1 MRayl.", "The three waves' speeds in km/s are 2.12, 1.38 and 1.30 along a; 2.76, 1.38 and 1.38 along c. Over all directions they range from 1.14 to 2.76.", "Debye temperature: 138 K, from a mean speed of 1.48 km/s, which is over the single crystal's directions and weights the slowest waves most.", "Cahill's model gives 0.27 W/(m K) at 300 K for the conductivity that its lattice would have as a glass, which is roughly the least that it could have.", "Slack's formula gives 1.5 W/(m K) at 300 K, for 8 atoms in the primitive cell and a Grüneisen parameter of 1.48, which is only guessed from Poisson's ratio, 0.25. No scattering of phonons was calculated."]}, "run_times": {"this_calculation": ["The learned potential PET-OMat, finite-difference Hessian to precondition DFT's relaxation, 5 runs (8 atoms): 9 to 10 s each on 4 vCPUs (AMD EPYC), summing to 46 s.", "VASP, AM05 relaxation in a fixed cell for the elastic constants, 5 runs (8 atoms, 192 k-points): from 58 s (1 step) to 3.8 min (3 steps) on 16 vCPUs, summing to 13 min.", "Together these used 3.6 vCPU-hours."]}}